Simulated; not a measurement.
{"formula": "V6PdGe", "space_group": "Pm-3", "property": "magnetic ordering temperature, exchange couplings and magnons", "method": {"name": "r²SCAN linear response, with a classical Monte Carlo", "program": "The DFT code and UppASD 6.0.2"}, "notes": ["The spins are turned slightly, with all the electrons free to relax, and the energy is mapped on E = −Σ J e·e over pairs of unit vectors, so a positive J favours parallel spins.", "The model leaves out anisotropy, which can hold a collinear order against a small gain.", "The Curie–Weiss temperature is much rougher than an ordering temperature, and can have the wrong sign where couplings compete.", "A coupling's neighbours are the number of such pairs that an atom of its first site has, on average.", "The remaining notes are on the crystal's structure and ground state.", "r²SCAN can give a metal moments that are too large, or that the real one lacks, and can choose the wrong order."], "caution": "Some of these results are doubtful; see the notes after them.", "structure": {"cell": {"a": 4.789}, "sites": [["V", "6f", 0.2507, 0, 0.5], ["Pd", "1a", 0, 0, 0], ["Ge", "1b", 0.5, 0.5, 0.5]], "relaxed_in": "r²SCAN", "starting_structure": "a calculated one, made by putting other elements into a structure from the Materials Project or the Crystallography Open Database and relaxing it with the learned potential PET-OMat"}, "values": {"neel_temperature_K": null, "mean_field_temperature_K": null, "curie_weiss_temperature_K": 237, "model_keeps_the_order": false, "magnon_bandwidth_meV": null, "mean_spins_with_what_they_induce_μB": {"V": 1.19}, "chief_couplings": [{"pair": "V–V", "distance_Å": 2.39, "neighbours": 1, "spins": "opposed", "J_meV": -36.8}, {"pair": "V–V", "distance_Å": 2.39, "neighbours": 1, "spins": "opposed", "J_meV": -19.5}, {"pair": "V–V", "distance_Å": 2.93, "neighbours": 8, "spins": "half opposed", "J_meV": {"from": -5.6, "to": 4.9}}, {"pair": "V–V", "distance_Å": 4.48, "neighbours": 16, "spins": "half opposed", "J_meV": {"from": -4.2, "to": 4.5}}, {"pair": "V–V", "distance_Å": 4.79, "neighbours": 2, "spins": "parallel", "J_meV": 8.6}, {"pair": "V–V", "distance_Å": 4.79, "neighbours": 2, "spins": "parallel", "J_meV": 4.8}, {"pair": "V–V", "distance_Å": 4.79, "neighbours": 2, "spins": "parallel", "J_meV": -2.0}, {"pair": "V–V", "distance_Å": 5.35, "neighbours": 8, "spins": "opposed", "J_meV": {"from": -0.6, "to": 7.5}}, {"pair": "V–V", "distance_Å": 5.62, "neighbours": 6, "spins": "33% opposed", "J_meV": 1.9}, {"pair": "V–V", "distance_Å": 5.62, "neighbours": 2, "spins": "opposed", "J_meV": 1.2}, {"pair": "V–V", "distance_Å": 7.18, "neighbours": 10, "spins": "opposed", "J_meV": {"from": -2.6, "to": 3.2}}]}, "ground_state": {"method": "r²SCAN", "program": "dft", "energy_above_hull_meV_per_atom": 28, "magnetic_order": "antiferromagnetic"}, "notes_on_the_results": {"notes": ["In this calculation it is a metal.", "All of one atom's couplings add up to: V +66.1 meV. In such a sum each counts as positive where it favours this order. The model fades them out between 12 and 24 Å, and each sum is of the faded ones, though the chief couplings are given whole. Pairs that the crystal's symmetry relates have different couplings in this order, which no Heisenberg model on a rigid lattice would give. One cause may be that the order strains the cell, so that the pairs' lengths differ from those listed by up to 0.06 Å. The couplings are therefore averaged, and then add up to: V +58.7 meV. In the model, parallel spins lie 1.3 meV per spin below this order, with the structure held.", "Cooled in UppASD, the model ends in a spiral or canted state, 14 meV per spin below this order. That gain is 32.0% of the cooled state's energy. In that state the V–V pairs at 4.79 Å that are parallel in this order have a mean cosine of −0.33, and the V–V pairs at 5.35 Å that are opposed in this order have a mean cosine of +1.00. That is for the averaged couplings. With those that were calculated, a small turn lowers this order's energy markedly, so a canted state or another order may lie lower.", "In a classical Monte Carlo (UppASD) the cooled state orders at 157 K, against 334 K in mean field. Since that state isn't the collinear order that was calculated, neither of its temperatures is given as a value. Couplings from small turns may not hold so far from the calculated order, so they suggest only that turning some spins would lower it. Moments this small change their size as they turn, which the model leaves out, so the temperatures may be wrong by a factor of two or more.", "The response is on a k-mesh of 864 points, with a smearing of 0.1 eV.", "A metal's distant couplings converge slowly. In our test on 142 metals of up to 16 atoms, by the force theorem, a k-mesh 1.5 times as fine, with the couplings faded out by 36 Å, changed the mean-field temperature by a median 1%. It changed those stiffnesses and magnon speeds that we would give as values by a median 3%, and one in ten by over 14%, and it reversed the order's stability against small turns in 9 of the metals.", "The remaining notes are on the crystal's structure and ground state.", "In its magnetic order, a distortion strains the crystal by up to 0.7% and shifts atoms by up to 0.02 Å, which is averaged out in the structure that is given."]}, "run_times": {"this_property": ["r²SCAN single point (8 atoms, 128 k-points, spin-polarised, light settings): 14 s on 4 vCPUs (AMD EPYC).", "r²SCAN single point with exchange couplings (8 atoms, 864 k-points, spin-polarised): 24 min on 16 vCPUs (Intel Xeon).", "UppASD, classical Heisenberg Monte Carlo temperature scan with the model's ground state (6 spins and 9,438 couplings per cell, supercells of some thousands of spins): 17 min on 4 vCPUs (AMD EPYC).", "Together these used 7.6 vCPU-hours."]}}